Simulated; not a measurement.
{"formula": "ZrVF6", "space_group": "Fm-3m", "property": "surface energy and band edges", "of": {"face": "(1 1 1)", "termination": "half a plane of F, with half a plane of Zr at 1.16 Å, half a plane of F at 2.32 Å and V at 3.52 Å beneath it as cut"}, "method": {"name": "r²SCAN+U (U = 1 eV on V) on a slab", "program": "dft"}, "notes": ["The cut isn't flat, but goes round some atoms.", "The cut breaks 10.4 V–F (2.07 Å) bonds per nm², for the two new faces together.", "With a U, the d or f electrons at a face may have several states, and no other was sought.", "The slab is bare and stoichiometric. A learned potential (PET-OMat) chose its cut and starting positions, from which r²SCAN+U relaxed it, with its middle held.", "The remaining notes are on the crystal's structure and ground state.", "In our tests on five chlorides and bromides, the gap in r²SCAN with a U was up to 1.5 eV too narrow. We have tested no fluoride, whose gap may be several eV too narrow.", "r²SCAN+U can choose the wrong magnetic order, or give one to a crystal that really has none."], "caution": "Some of these results are doubtful; see the notes after them.", "structure": {"cell": {"a": 8.162}, "sites": [["Zr", "4a", 0, 0, 0], ["V", "4b", 0.5, 0.5, 0.5], ["F", "24e", 0.2467, 0, 0]], "relaxed_in": "r²SCAN+U (U = 1 eV on V)", "starting_structure": "a measured one from the Crystallography Open Database", "slab": {"atoms": 80, "thickness_A": 23.6, "surface_cell": {"a": 5.77, "b": 10.0, "gamma": 90.0}}}, "values": {"surface_energy_J_per_m2": null, "ionisation_energy_eV": null, "electron_affinity_eV": null}, "ground_state": {"method": "r²SCAN+U", "program": "dft", "energy_above_hull_meV_per_atom": 2, "magnetic_order": "antiferromagnetic"}, "notes_on_the_results": {"notes": ["More than 3.5 Å below the face, neighbouring atoms move 0.7 Å against each other as the slab relaxes, so it may no longer be a piece of this crystal. So its figures are unreliable, and none is given as a value."], "on_the_method": {"known_error": "None applies, since it gives no value."}}, "run_times": {"this_property": ["The learned potential PET-OMat, first guess at the structure, which DFT may not use (16 atoms): 8 s on 4 vCPUs (Intel Xeon).", "The learned potential PET-OMat, screening and relaxations of candidate slabs, 3 runs (at most 96 atoms): from 96 s (1 face) to 6.1 min (8 faces) on 16 vCPUs (AMD EPYC), summing to 13 min.", "r²SCAN+U relaxation in a fixed cell, 6 runs (spin-polarised, cell with vacuum): from 19 s (32 atoms, 9 k-points, 4 steps) to 5.1 min (80 atoms, 6 k-points, 12 steps) on 16 vCPUs (AMD EPYC), summing to 12 min.", "r²SCAN+U single point, 6 runs (spin-polarised, cell with vacuum): from 25 s (32 atoms, 16 k-points) to 2.8 min (80 atoms, 12 k-points) on 16 vCPUs (AMD EPYC), summing to 7.3 min.", "r²SCAN+U single point, 4 runs (spin-polarised): from 11 s (16 atoms, 48 k-points) to 34 s (32 atoms, 9 k-points, cell with vacuum) on 4 vCPUs (AMD EPYC), summing to 83 s.", "r²SCAN+U single point with band energies, 2 runs (spin-polarised, cell with vacuum): 66 s (48 atoms, 16 k-points, bands at 17 k-points) and 3.7 min (80 atoms, 12 k-points, bands at 18 k-points) on 16 vCPUs (AMD EPYC).", "r²SCAN+U single point with band energies (16 atoms, 32 k-points, bands at 1 k-point, spin-polarised): 10 s on 4 vCPUs (AMD EPYC).", "HSE06 single point with band energies (16 atoms, 32 k-points, bands at 1 k-point, spin-polarised): 23 s on 16 vCPUs (AMD EPYC 9R45).", "HSE06 single point (32 atoms, 9 k-points, spin-polarised, cell with vacuum): 29 min on 16 vCPUs (AMD EPYC).", "Together these used 18 vCPU-hours.", "These runs were for 4 cuts of its faces together."]}}